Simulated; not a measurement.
{"formula": "C16H16CuN2S4", "space_group": "P2_1/c", "property": "orbital make-up of the electronic states", "method": {"name": "r²SCAN+rVV10, with Löwdin's projections of the states", "program": "our DFT code", "known_error": "In our tests on 61 crystals, our DFT code and VASP agreed within 0.05 eV on a centre and 1 point on a share nine times in ten, but another choice of orbitals often changes a share by 10 to 60% of itself, and typically moves a centre by 0.1 eV, or by 0.3 for an early metal's d and 0.7 for a metal's p."}, "notes": ["Our DFT code projects the states on free atoms' orbitals, made orthogonal by Löwdin's method, and our own script averages over energy, so counts and shares are approximate.", "A shell's centre is the mean energy of the middle 80% of its filled states, over all its element's atoms, and its marks are the means around their 10% and 90% points. Its count includes its share of the bonds, so a formally empty shell has one too.", "Energies are from the valence-band top, and states are counted down to −12 eV. A shell may have gaps between its marks, so its centre is a mean and needn't be a level. Weight in a distant band can pull a mark far out, and the centre too.", "The shares of the highest filled and the lowest empty state are means over any states that are degenerate with them. Those within 0.3 eV can differ, since a flatter band nearby can outweigh that state.", "The rest of the states lies in shells that aren't named, such as most elements' outer s, or in no orbital, as between the atoms. Most metals' empty p shells aren't projected on, so their neighbours' counts and shares take in part of that weight.", "The remaining notes are on the crystal's structure and ground state.", "Without a U, the gap in r²SCAN+rVV10 of a compound with moments on an open d shell can be several times too narrow.", "r²SCAN+rVV10 can choose the wrong magnetic order, or give one to a crystal that really has none."], "caution": "Some of these results are doubtful; see the notes after them.", "values": {"filled_shells": {"N 2p": {"electrons_per_atom": 2.7, "centre_eV": -6.12, "lower_mark_eV": -9.6, "upper_mark_eV": -1.9}, "H 1s": {"electrons_per_atom": 0.7, "centre_eV": -6.75, "lower_mark_eV": -10.0, "upper_mark_eV": -4.5}, "Cu 3d": {"electrons_per_atom": 9.5, "centre_eV": -2.9, "lower_mark_eV": -4.4, "upper_mark_eV": -1.7}, "C 2p": {"electrons_per_atom": 2.7, "centre_eV": -5.94, "lower_mark_eV": -9.7, "upper_mark_eV": -2.5}, "S 3p": {"electrons_per_atom": 4.3, "centre_eV": -3.23, "lower_mark_eV": -6.7, "upper_mark_eV": -1.3}}, "shares_within_0.3_eV_of_the_valence_band_top_percent": {"S 3p": 72, "Cu 3d": 21, "C 2p": 4, "the rest": 3}, "shares_within_0.3_eV_of_the_conduction_band_bottom_percent": {"S 3p": 58, "Cu 3d": 34, "C 2p": 3, "the rest": 4}, "shares_of_the_highest_filled_state_percent": {"S 3p": 73, "Cu 3d": 21, "C 2p": 3, "the rest": 3}, "shares_of_the_lowest_empty_state_percent": {"S 3p": 56, "Cu 3d": 35, "C 2p": 3, "H 1s": 1, "the rest": 5}, "other_spins_edge_below_the_valence_band_top_eV": 1.26, "other_spins_edge_above_the_conduction_band_bottom_eV": 1.06, "top_and_bottom_have_opposite_spins": true}, "structure": {"cell": {"a": 7.22, "b": 6.594, "c": 18.596, "beta": 101.16}, "sites": [["N", "4e", 0.4917, 0.2265, 0.1156], ["H", "4e", 0.031, 0.25, 0.7093], ["H", "4e", 0.0715, 0.2155, 0.3447], ["H", "4e", 0.2104, -0.013, 0.657], ["H", "4e", 0.2987, 0.0648, 0.9261], ["H", "4e", 0.315, 0.5755, 0.9176], ["H", "4e", 0.3995, 0.499, 0.8381], ["H", "4e", 0.4346, 0.737, 0.2388], ["H", "4e", 0.4519, 0.5226, 0.0741], ["Cu", "2a", 0, 0, 0], ["C", "4e", 0.1283, 0.1519, 0.7453], ["C", "4e", 0.1516, 0.1724, 0.8211], ["C", "4e", 0.23, 0.0046, 0.7159], ["C", "4e", 0.2778, 0.0486, 0.8671], ["C", "4e", 0.3276, 0.157, 0.0787], ["C", "4e", 0.3561, 0.6209, 0.2615], ["C", "4e", 0.3803, 0.5956, 0.337], ["C", "4e", 0.4391, 0.5683, 0.8921], ["S", "4e", 0.1609, 0.1939, 0.5247], ["S", "4e", 0.2629, 0.5932, 0.5818]], "relaxed_in": "r²SCAN+rVV10", "starting_structure": "a measured one from the Crystallography Open Database"}, "ground_state": {"method": "r²SCAN+rVV10", "program": "our DFT code", "energy_above_hull_meV_per_atom": 183, "magnetic_order": "ferromagnetic", "kind_of_order_is_decided_in_this_method": false}, "notes_on_the_results": {"notes": ["What a shell has below the lowest energy that is counted, as in the 2s bands of N, O and F, is left out, so its count can be short. That limit may run through a band here, so the marks and centres of H 1s may depend on it.", "The remaining notes are on the crystal's structure and ground state.", "Its volume ends 5% smaller than in the measured structure from which it began. The calculation leaves out thermal and zero-point expansion.", "The magnetic order is undecided, since the lowest states are too close to rank with confidence.", "The gap depends on the order: in r²SCAN+rVV10 and on the same k-points, another state, with opposed spins and no net moment, has a gap that is 0.09 eV wider."]}, "run_times": {"this_property": ["Our DFT code, r²SCAN+rVV10 single point with density of states (78 atoms, 60 k-points, 216-point k-mesh for the density of states, spin-polarised): 9.8 min on 16 vCPUs (Intel Xeon)."]}}